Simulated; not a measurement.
{"formula": "Mo2Fe3Si", "space_group": "P6_3/mmc", "property": "magnetic moments under pressure", "method": {"name": "r²SCAN, from cells of slightly less and more volume with the shape and atoms relaxed, at 0 K", "program": "dft", "known_error": "In our tests of r²SCAN on three strongly magnetic metals, the net moment's fall with pressure was within 12% of the measured one in two of them, but three times too small in YFe₂, and in 29 crystals whose d ln m/d ln V was 1 or more, another meta-GGA found no magnetic order in half, and typically differed by a factor of two in the rest."}, "notes": ["The remaining notes are on the crystal's structure and ground state.", "r²SCAN puts the magnetic metals Cr, Fe and Co too low in energy beside many of their compounds, so one that has been made can seem unstable, most of all where that element is among its competing phases.", "r²SCAN can give a metal moments that are too large, or that the real one lacks, and can choose the wrong order."], "values": {"log_moment_slope_with_log_volume": 1.16, "hydrostatic_bulk_modulus_GPa": 217}, "structure": {"cell": {"a": 4.73, "c": 7.867}, "sites": [["Mo", "4f", "1/3", "2/3", 0.0635], ["Fe", "6h", 0.8302, 0.6604, 0.25], ["Si", "2a", 0, 0, 0]], "relaxed_in": "r²SCAN", "starting_structure": "a calculated one, made by putting other elements into a structure from the Materials Project or the Crystallography Open Database and relaxing it with the learned potential PET-OMat"}, "ground_state": {"method": "r²SCAN", "program": "dft", "energy_above_hull_meV_per_atom": 23, "magnetic_order": "ferromagnetic"}, "notes_on_the_results": {"notes": ["With 2% less and more volume (steps of 0.02 in ln V), and the shape and atoms relaxed, in the same magnetic order, the pressure changes by +4.49 and −4.19 GPa, which is a bulk modulus of 217 GPa. Each 1% of volume changes a by 0.31% and c by 0.37%.", "The integral of the spin density's size, which is 1.41 μB per atom, changes by −2.47% when squeezed and by +2.18% when stretched, so d ln m/d ln V is 1.16. The net moment changes by −0.155 and +0.123 μB per formula unit."]}, "run_times": {"this_property": ["r²SCAN relaxation in a fixed cell, 5 runs (12 atoms, 847 k-points, spin-polarised): from 19 s (2 steps) to 55 s (3 steps) on 16 vCPUs (Intel Xeon), summing to 2.7 min."]}}